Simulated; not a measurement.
{"material": "amorphous Ge₄₆S₅₄", "nominal_atomic_percent": {"Ge": 46.0, "S": 54.0}, "how_its_cells_were_made": "A learned potential (a NEP) cooled 6 melts of about 100 atoms (starting temperature 1200 K) at 0.7 K/ps, under 0.3 GPa, and another, PET-MAD, annealed them. VASP, in r²SCAN+rVV10 without spin, then relaxed each glass's atoms and volume at 0 K. The melts were cooled under a load, which was chosen to bring six trial glasses near their measured densities. So fast a quench leaves more disorder than a real glass has, and the composition may really crystallise or unmix.", "cell": "Number 6 of 6. One cell's values scatter about the glass's.", "atoms_in_the_cell": {"Ge": 46, "S": 54}, "structure": {"method": "A learned potential's quench, last relaxed in r²SCAN+rVV10 by our DFT code.", "cubic_cell_side_angstrom": 13.539, "positions_angstrom": {"Ge": [[1.03, 2.15, 3.71], [3.3, 3.87, 6.47], [4.63, 11.4, 3.67], [7.62, 4.36, 3.03], [12.73, 7.92, 12.5], [5.36, 4.63, 1.18], [0.02, 10.91, 1.58], [0.28, 2.91, 0.75], [10.7, 11.49, 5.32], [10.89, 9.46, 10.2], [12.45, 6.65, 5.67], [3.76, 1.48, 5.91], [5.7, 4.87, 10.99], [12.77, 10.62, 8.83], [1.18, 4.66, 7.41], [7.45, 5.15, 8.22], [4.05, 11.07, 11.03], [8.94, 6.88, 7.11], [11.23, 1.34, 11.81], [3.31, 7.94, 2.52], [3.61, 1.54, 0.82], [9.46, 9.13, 8.16], [13.04, 12.04, 4.32], [0.08, 3.39, 9.15], [5.0, 5.26, 7.71], [9.55, 9.06, 0.65], [10.95, 3.65, 6.49], [2.73, 12.68, 5.56], [9.88, 5.54, 13.52], [10.49, 6.46, 3.94], [11.15, 0.86, 2.27], [8.31, 10.8, 4.53], [8.47, 13.39, 4.59], [2.91, 7.04, 5.82], [6.35, 9.45, 9.21], [6.69, 1.54, 5.21], [9.75, 10.47, 12.15], [7.98, 2.21, 10.24], [12.75, 0.53, 7.78], [10.07, 12.84, 12.9], [6.26, 10.55, 1.12], [0.69, 1.74, 11.7], [11.18, 8.08, 2.16], [2.33, 9.27, 12.59], [7.04, 12.67, 11.64], [2.09, 4.4, 13.03]], "S": [[3.35, 3.82, 1.68], [11.1, 12.37, 1.4], [1.85, 11.16, 11.47], [1.33, 1.02, 1.55], [13.49, 4.04, 11.23], [12.59, 10.05, 12.97], [2.21, 8.62, 4.5], [5.9, 2.65, 10.94], [2.98, 5.14, 4.65], [11.53, 2.32, 0.53], [4.95, 7.3, 6.71], [11.8, 12.64, 9.33], [7.79, 10.51, 7.71], [2.57, 12.22, 3.36], [7.5, 10.48, 11.45], [8.35, 7.27, 0.09], [4.86, 12.87, 12.08], [2.27, 9.73, 1.22], [8.59, 7.24, 4.9], [7.94, 0.02, 9.8], [6.12, 6.0, 2.75], [0.75, 11.97, 6.35], [7.95, 13.39, 13.51], [12.15, 6.53, 0.7], [11.26, 9.79, 6.87], [10.98, 5.92, 7.46], [7.58, 5.87, 10.35], [4.82, 1.63, 3.94], [4.68, 11.55, 5.88], [0.01, 3.95, 2.7], [9.89, 13.38, 6.39], [13.19, 4.32, 5.73], [12.47, 0.96, 4.11], [5.63, 1.3, 7.17], [12.72, 9.3, 3.1], [2.96, 2.41, 12.15], [9.14, 1.38, 2.97], [11.57, 2.69, 8.6], [6.95, 3.09, 1.29], [1.28, 7.45, 11.88], [5.97, 12.53, 2.38], [8.42, 10.38, 2.1], [3.99, 5.48, 9.72], [9.41, 2.83, 11.77], [5.04, 5.86, 12.88], [4.46, 9.06, 11.96], [9.79, 4.77, 2.51], [8.33, 3.07, 8.16], [1.16, 1.43, 9.28], [5.21, 9.32, 3.06], [4.78, 11.16, 8.98], [11.35, 7.32, 10.88], [1.46, 6.87, 7.59], [7.52, 3.71, 5.15]]}}, "density": {"method": "The volume that VASP's r²SCAN+rVV10 gave after the learned potential's quench.", "known_error": "It was about 4% under the measured density in 32 chalcogenide glasses and films.", "g_per_cm3": 3.39}, "thermal_conductivity": {"method": "Calculated by the harmonic theory of Allen and Feldman, in r²SCAN+rVV10 without spin, by our plane-wave PAW DFT code. That relaxed the cell's atoms again at its volume, to 0.003 eV/Å, and found its force constants by perturbation theory, at 300 eV and Γ. They were interpolated to 4×4×4 wavevectors, with the long-ranged forces of the Born charges. A mode's diffusivity sums its couplings to the others by the heat flux, and we gave that sum's delta function a Gaussian's standard deviation of 0.59 meV, which is four spacings of the lower half of the modes. The modes have Bose–Einstein statistics, and the structure is frozen at every temperature. Anharmonicity, the long free paths of sound waves, any electrons' heat and a film's interfaces are left out.", "known_error": "It usually reads low, and it failed its check on changes. For about 35 chalcogenide glasses and films at room temperature, it gave a median of about 0.75 of the measured value, and 0.6 to 1.15 for eight in ten. Most bulk selenides read about 0.7, as did Ge₂Sb₂Te₅, the best-measured film, while one laboratory's films and two Te-rich glasses mostly read high. It followed the changes among bulk Ge–Ga–Se glasses, but among like tellurides it did worse than assuming none. Other temperatures are unchecked, and many such glasses soften or crystallise below 600 K.", "at_300_k_w_per_m_k": 0.246, "along_x_y_and_z_at_300_k_w_per_m_k": [0.287, 0.199, 0.253], "by_temperature_w_per_m_k": {"100 K": 0.199, "150 K": 0.223, "200 K": 0.235, "250 K": 0.242, "300 K": 0.246, "400 K": 0.25, "500 K": 0.252, "600 K": 0.254}}, "dielectric_response": {"method": "Perturbation theory in r²SCAN+rVV10 by our DFT code, on one shifted k-point, with the ions' part from the harmonic modes at Γ. One soft mode can dominate that part in a cell.", "known_error": "These weren't checked against measurements, and defect levels in a quenched cell's gap can inflate them. In 99 chalcogenide cells the electronic constant was a median 6% above that of a method in VASP, and the static one 9%. In this cell, the program warned that the k-points may be too few for this response.", "electronic_dielectric_constant": 7.54, "static_dielectric_constant": 12.5, "mean_born_charges_e": {"Ge": 2.08, "S": -1.77}}, "run_times": ["r²SCAN+rVV10 relaxation, perturbation theory with a field and Allen–Feldman sums in our DFT code (100 atoms): 616 s on 16 vCPUs (AMD EPYC)."]}